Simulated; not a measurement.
{"formula": "Ga7AlAs8", "space_group": "F-43m", "property": "barrier to an ion's migration", "of": {"ion": "As", "charge": -3, "mechanism": "vacancy", "path": "the easiest"}, "method": {"name": "r²SCAN in a supercell, on paths from nudged elastic bands in the learned potential PET-OMat", "program": "The DFT code, with UPET 0.3.1 and ASE 3.30 for the paths", "known_error": "Ions with a charge of over 2, whose supercells err more, weren't tested against measurements, but plain r²SCAN missed 15 measured barriers of other vacancies by 0.12 eV on average."}, "notes": ["Within one search, any second potential only recalculates the energies, with no atom moved, and its figures aren't given here."], "values": {"barrier_eV": null}, "structure": {"cell": {"a": 11.337}, "sites": [["Ga", "4a", 0, 0, 0], ["Ga", "24g", 0.0002, 0.25, 0.25], ["Al", "4b", 0.5, 0.5, 0.5], ["As", "16e", 0.3751, 0.3751, 0.3751], ["As", "16e", 0.875, 0.875, 0.875]], "relaxed_in": "r²SCAN", "starting_structure": "an ordered model of a disordered alloy, made by putting other elements into a structure from the Materials Project or the Crystallography Open Database and relaxing it with the learned potential PET-OMat"}, "ground_state": {"method": "r²SCAN", "program": "dft", "energy_above_hull_meV_per_atom": 1, "magnetic_order": "none"}, "notes_on_the_results": {"notes": ["No barrier is given, since with the charge of As as a simple ion, the vacancy's supercell has no gap left, so either that isn't its charge or the supercell is too small.", "The search ran in the learned potential PET-OMat, in a supercell of 64 atoms that repeats every 11.3 Å, with the crystal's lattice held. The vacancy is made by removing As³⁻, against a uniform background charge. A real vacancy may take a lower charge than that.", "As the potential relaxes it in this supercell, without DFT, the vacancy is lowest at As2. It is 0.10 eV higher at As1. In r²SCAN, As2 is the lowest, and As1 is 0.19 eV higher.", "Energies are counted from the vacancy's lowest form, and the potential's values, in the same supercell, are in brackets. Those come from structures that the potential relaxed and DFT didn't. The vacancy's hops calculated in r²SCAN are one from As2 to As2, of 4.01 Å along ⟨110⟩, with its saddle at 1.14 eV (2.10); another from As2 to As2, of 4.01 Å along ⟨110⟩, at 1.15 eV (2.08).", "DFT's steps broke off before they had settled the saddle at 1.15 eV, so that energy is only the last step's, and is no result. The potential's own energies, on structures that it relaxed and DFT didn't, give 2.05 eV in this supercell. DFT has no energy for the saddle that limits the path, and each figure that it has comes from a run that broke down, so it is no result.", "The remaining notes are on the crystal's structure and ground state.", "At its size, the gap in r²SCAN is typically 20 to 40% too narrow, by our tests, and can be under half the real one."]}, "run_times": {"this_property": ["The learned potential PET-MAD, relaxations and nudged elastic bands for a vacancy's hops (63 atoms, at least 3 paths, minima and saddles relaxed again with 255 atoms): 11 min on 16 vCPUs (Intel Xeon).", "The learned potential PET-OMat, relaxations and nudged elastic bands for a vacancy's hops (63 atoms, at least 5 paths, minima and saddles relaxed again with 255 atoms): 2.6 min on 16 vCPUs (Intel Xeon).", "The learned potential PET-OMat, finite-difference Hessian to precondition DFT's steps, 4 runs (63 atoms): 43 to 44 s each on 4 vCPUs (AMD EPYC), summing to 2.9 min.", "r²SCAN single point, 30 runs (63 atoms, 1 k-point, charged cell): 30 to 41 s each on 4 vCPUs (AMD EPYC), summing to 18 min.", "Together these used 4.9 vCPU-hours."]}}